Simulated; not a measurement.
{"formula": "Y4N3", "space_group": "R-3m", "property": "electric field gradients and quadrupole couplings", "method": {"name": "r²SCAN+rVV10", "program": "dft", "known_error": "In our tests on 74 crystals, 83 quadrupole couplings of various elements lay typically 10% from the measured ones, and within 25% four times in five, though small ones can be far off."}, "notes": ["The gradients are for atoms at rest. Vzz is the tensor's principal value of largest size. A coupling is the size of eQVzz/h, for the isotope's tabulated quadrupole moment Q (Stone, IAEA, INDC(NDS)-0833, 2021). A site's number counts its element's sites in the structure's order."], "caution": "Some of these results are doubtful; see the notes after them.", "values": {"sites": {"Y1": {"Vzz_1e21_V_per_m2": 0.2, "asymmetry": 0.0}, "Y2": {"Vzz_1e21_V_per_m2": 0.09, "asymmetry": 0.0}, "N1": {"Vzz_1e21_V_per_m2": 0.62, "asymmetry": 0.0, "Vzz_axis": "along c", "isotope": "14N", "quadrupole_coupling_size_MHz": 0.306, "highest_NQR_line_MHz": 0.23}, "N2": {"Vzz_1e21_V_per_m2": 0.53, "asymmetry": 0.0, "Vzz_axis": "along c", "isotope": "14N", "quadrupole_coupling_size_MHz": 0.26, "highest_NQR_line_MHz": 0.195}}}, "structure": {"cell": {"a": 3.479, "c": 34.479}, "sites": [["Y", "6c", 0, 0, 0.1189], ["Y", "6c", 0, 0, 0.3727], ["N", "3a", 0, 0, 0], ["N", "6c", 0, 0, 0.2495]], "relaxed_in": "r²SCAN+rVV10", "starting_structure": "a calculated one, made by putting other elements into a structure from the Materials Project or the Crystallography Open Database and relaxing it with the learned potential PET-OMat"}, "ground_state": {"method": "r²SCAN+rVV10", "program": "dft", "energy_above_hull_meV_per_atom": 20, "magnetic_order": "none"}, "notes_on_the_results": {"notes": ["By Löwdin's projections, N1's p orbital along the axis of Vzz holds 1.40 electrons, and the two across it 1.42 each on average; N2's p orbital along the axis of Vzz holds 1.40 electrons, and the two across it 1.42 each on average. These counts move charge from anions to cations, so they compare only between sites with like neighbours, and to about 0.03 electron. In our tests an imbalance of under 0.2 electron followed the gradient poorly.", "At Y1 and Y2, a coarser mesh of k-points may change the gradient by up to a quarter, or by 0.04 × 10²¹ V/m² where it is small."]}, "run_times": {"this_property": ["r²SCAN+rVV10 single point with electric field gradients, 2 runs (7 atoms): 5 s (1,682 k-points) and 10 s (3,456 k-points) on 16 vCPUs (AMD EPYC).", "r²SCAN+rVV10 single point (7 atoms, 784 k-points): 14 s on 4 vCPUs (AMD EPYC).", "Together these used 4.9 vCPU-minutes."]}}